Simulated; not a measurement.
{"formula": "Mg3Al2Si3O12", "space_group": "Ia-3d", "property": "the gap, split-off energies, and Rashba and valley splittings of an insulator", "method": {"name": "a study of the band edges with spin–orbit coupling, starting from the crystal as relaxed in r²SCAN", "program": "dft", "settings": {"functional": "r2SCAN"}, "run_in": "r²SCAN with spin–orbit coupling", "as_run": ["The DFT code calculated the crystal again in r²SCAN with spin–orbit coupling, self-consistently and with no atom moved."], "in_general": "The DFT code finds the band edges self-consistently with spin–orbit coupling, on the ground state's structure. A Rashba or other linear coefficient is half the slope at which the spins' branches part, from where time reversal joins them. In r²SCAN, split-off energies lie typically 5% under the measurements in Carrier and Wei (arXiv:cond-mat/0403409). One giant Rashba splitting matches Sakano's photoemission (arXiv:1205.3005). The gaps are too narrow. The DFT code gives the levels and spins. Our own scripts take their differences and slopes, and take the crystal field out of a split-off energy by Hopfield's model."}, "notes": ["The DFT code calculated the crystal again in r²SCAN with spin–orbit coupling, self-consistently and with no atom moved.", "The crystal has an inversion, which with time reversal keeps every level twofold, so no band's spins are split."], "structure": {"cell": {"a": 11.449}, "sites": [["Mg", "24c", 0.125, 0, 0.25], ["Al", "16a", 0, 0, 0], ["Si", "24d", 0.375, 0, 0.25], ["O", "96h", 0.033, 0.5506, 0.3467]], "relaxed_in": "r²SCAN", "starting_structure": "a measured one from the Crystallography Open Database"}, "values": {"band_gap_with_spin–orbit_coupling_in_r²SCAN_in_eV": 6.04, "split-off_energy_of_the_valence_edge_in_r²SCAN_in_eV": null, "spin_splitting_at_the_valence_edge_in_r²SCAN_in_meV": 0, "linear_coefficient_of_the_valence_edge's_spin_splitting_in_r²SCAN_in_eV_Å": 0, "share_of_Rashba's_pattern_in_the_valence_edge's_spins_in_r²SCAN_in_%": 0, "share_of_the_valence_edge's_spins_on_one_axis_in_r²SCAN_in_%": null, "overall_share_of_the_valence_edge's_spins_on_one_axis_in_r²SCAN_in_%": null, "split-off_energy_of_the_conduction_edge_in_r²SCAN_in_eV": null, "spin_splitting_at_the_conduction_edge_in_r²SCAN_in_meV": 0, "linear_coefficient_of_the_conduction_edge's_spin_splitting_in_r²SCAN_in_eV_Å": 0, "share_of_Rashba's_pattern_in_the_conduction_edge's_spins_in_r²SCAN_in_%": 0, "share_of_the_conduction_edge's_spins_on_one_axis_in_r²SCAN_in_%": null, "overall_share_of_the_conduction_edge's_spins_on_one_axis_in_r²SCAN_in_%": null, "valley_splitting_of_the_valence_edge_in_r²SCAN_in_meV": 0}, "notes_on_the_results": {"notes": ["Band gap with the coupling: 6.04 eV, indirect, from H to Γ, against 6.04 eV without it. At the conduction edge's k-point the direct gap is only 51 meV wider.", "Without the coupling, neither edge is a threefold level that lies clear of the other bands, so no split-off energy is given."]}, "run_times": {"this_calculation": ["r²SCAN+SOC single point with band energies (80 atoms, 3×3×3 k-mesh, with a search for the band edges over many further k-points): 67 s on 16 vCPUs (Intel Xeon)."]}}